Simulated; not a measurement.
{"formula": "BaRh2Ga", "space_group": "R-3m", "property": "optical response and colour of a metal", "method": {"name": "r²SCAN", "program": "dft", "known_error": "In our tests on 21 metals, its reflectance near 633 nm missed the measured one by 4 percentage points in the median, but by 19 to 28 in copper, TiN and AuAl₂, and in an earlier test by 38 in VN."}, "notes": ["The spectrum is that of independent particles, without local fields or spin–orbit coupling. The free electrons' damping isn't calculated, but taken as 0.1 eV. The transitions between bands are smeared by 0.1 eV, and their lifetimes, which would smooth peaks and dips, are left out.", "A reflectance is a flat surface's at normal incidence, and the colour is that of its mirror reflection in daylight. They and ε are means over polarisations. The film is free-standing and has that mean ε, and the sunlight is AM1.5G. The sphere is far smaller than the wavelength, and a value for a range is a mean over photon energy. The dip is the lowest clear local minimum from 390 to 750 nm, and its place is only rough.", "The lowest plasmon is taken as the first energy at which ε₁ rises through zero with an ε₂ under 2, or under 5 if that zero is sharp. The strongest peak of energy loss can lie far higher. Over 8 eV ε₁ often grazes zero, so the plasmon can be many eV wide, and another zero could have counted. Its energy hasn't been tested against measurement."], "structure": {"cell": {"a": 4.437, "c": 16.732}, "sites": [["Ba", "3a", 0, 0, 0], ["Rh", "6c", 0, 0, 0.1791], ["Ga", "3b", 0, 0, 0.5]], "relaxed_in": "r²SCAN", "starting_structure": "a calculated one from the Alexandria database"}, "values": {"unscreened_plasma_energy_of_free_electrons_eV": 3.82, "least_unscreened_plasma_energy_over_polarisations_eV": 1.69, "polarisation_of_plasmon_and_onset": "across c", "lowest_plasmon_eV": 10.17, "interband_onset_eV": null, "reflectance_percent": {"450 nm": 42, "550 nm": 44, "633 nm": 47, "650 nm": 49}, "permittivity_at_633_nm": {"ε1": 0.88, "ε2": 12}, "dip_in_reflectance": {"wavelength_nm": 570, "reflectance_percent": 42}, "interband_ε2": {"0.5 eV": 24, "0.75 eV": 20, "1 eV": 22, "1.25 eV": 19, "1.5 eV": 15, "2 eV": 11, "3 eV": 12, "5 eV": 2.9}, "colour_CIELAB": {"L*": 73, "a*": -2, "b*": 1, "C*": 2}, "sunlight_absorbed_by_an_opaque_piece_percent": 48, "daylight_through_a_10_nm_film_percent": 34, "width_of_hyperbolic_range_eV": 0.16, "absorption_of_a_small_sphere_in_water_um2_per_um3": {"400 to 700 nm": 18, "700 to 1350 nm": 5.2}, "mean_interband_ε2_from_800_to_2500_nm": 20}, "ground_state": {"method": "r²SCAN", "program": "dft", "energy_above_hull_meV_per_atom": 48, "magnetic_order": "none"}, "notes_on_the_results": {"notes": ["The free electrons' plasma energy is 3.82 eV (4.5 across c and 1.7 along c). The plasmon is given for light polarised across c, where the crystal conducts best. That polarisation's ε₁ first rises through zero at 2.10 eV, but with an ε₂ of 11 that is too damped to count as a plasmon. The lowest zero that is sharp, or has little loss, is the plasmon at 10.17 eV.", "For light polarised across c, the ε₂ of the transitions between bands is already over 1 at 0.3 eV, the lowest energy that is looked at, so no onset is given. A clear window, in which it stays under 1 just above the plasmon, is looked for only where the plasmon lies under 5 eV.", "At 633 nm, by axis, ε is −3.1 + 11i across c and 8.8 + 13i along c. Depending on the polarisation, it reflects 50% across c and 41% along c, a contrast of 10 points by the unrounded values.", "Between 0.5 and 5 eV, a small sphere of it in water absorbs with its most prominent peak at 4.75 eV, where its cross-section for each volume is 139 μm² per μm³ and ε is −2.6 + 2.9i for the polarisation that absorbs most. The sphere's plasmon needs ε₁ near −3.5 and a small ε₂.", "From 0.47 eV to 0.63 eV the crystal is hyperbolic: ε₁ is negative for one polarisation and positive for another, and in both larger in size than ε₂. The loss matters least at 0.61 eV, where ε is −40 + 35i across c and 7.9 + 6.9i along c. Its lower end is set by the positive ε₁, and just beyond it ε is 5.9 + 6.2i along c. Its upper end is set by the negative ε₁, and just beyond it ε is −34 + 34i across c."]}, "run_times": {"this_property": ["r²SCAN single point with independent-particle optics (4 atoms, 700 k-points, 175-point k-mesh for the optics, 73 bands, k·p interpolation between the k-points): 39 s on 4 vCPUs (AMD EPYC)."]}}